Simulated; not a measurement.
{"formula": "BaNd2PtO5", "space_group": "P4/mbm", "property": "relaxed structure and formation energy", "method": {"name": "r²SCAN", "program": "our DFT code", "known_error": "On compounds of trivalent lanthanides with 4f in the core in our tests, it missed measured volumes by 1.5% and five formation enthalpies by 0.1 eV per atom on average. Its competing phases and elements may have used one too. Put on one zero, their energies agreed within 0.13 meV per atom in nine of ten, but about one magnetic run in fifty ended in another state."}, "notes": ["A learned potential took the relaxation's first steps, and DFT finished it. No distortion of lower symmetry was looked for, except any that an order of spins or orbitals brings, so the crystal may be unstable against one.", "The values with spin–orbit coupling rest on a further run, with no atom moved. All the others leave it out.", "The hull is built from a list of measured and predicted phases of these elements, in the same method. Most of those were relaxed by a learned potential and then loosely by DFT, which in a few left the potential's cell as it was.", "A label such as O1 counts that element's sites, in the structure's order.", "The formation energy is relative to bcc Ba, double hcp Nd, fcc Pt and O₂ molecules.", "Our list of phases has no other structure of this formula, so none was compared.", "Nd is calculated as trivalent, with its 4f electrons held in the core, so their moment and levels are left out. Its PAW file is pslibrary's, regenerated with an added f projector that was set by agreement with VASP.", "Holding 4f in the core leaves false steps in formation energy from one lanthanide to the next. In our tests against measurement, and relative to La₂O₃, the sesquioxides in plain r²SCAN are bound too weakly by 0.4 eV for each Pr, 0.25 for Nd and 0.1 for Sm, and too strongly by up to 0.1 for Tb to Er and 0.2 for Tm. Gd's and Lu's, with 4f in the valence, are 0.15 and 0.2 too weak on that scale. The steps are smaller in alloys. The energy above the hull mostly cancels these steps. A frozen 4f shell overstates the lanthanides' contraction. In our r²SCAN tests against measured cells, insulators' volumes were typically 2% too large with Pr or Nd and 1 to 2% too small with Dy to Tm, against 0.5% too large with Y, La or Lu.", "The gap in r²SCAN is usually too narrow, but the 4f levels that are left out, above all Pr's and Tb's, can really lie inside a wide gap, and make the real one narrower still.", "With spin–orbit coupling a gap in r²SCAN is usually too narrow, so it needn't be nearer the real one than the gap without.", "Its values with spin–orbit coupling are our DFT code's without it, plus the changes that VASP finds in r²SCAN, since our DFT code can't add it with our PAW files that hold 4f electrons in the core."], "values": {"formation_energy_eV_per_atom": -2.866, "energy_above_hull_meV_per_atom": 0, "band_gap_eV": 2.82, "gap_is_direct": false, "least_direct_gap_eV": 3.03, "density_g_per_cm3": 8.53, "volume_Å3_per_atom": 15.17, "magnetic_order_without_4f_moments": "none", "formation_energy_with_spin_orbit_eV_per_atom": -2.857, "band_gap_with_spin_orbit_eV": 2.69, "least_direct_gap_with_spin_orbit_eV": 2.86, "dimensions_of_bonding": 3, "is_polar": false, "nearest_neighbours_Å": {"Pt–O": 2.01, "Nd–O": 2.32, "Ba–O": 2.97}, "neighbours": {"Ba": "10 O (2 at 2.97 and 8 at 3.02 Å)", "Nd": "8 O (2 at 2.32, 2 at 2.51 and 4 at 2.59 Å)", "Pt": "4 O at 2.01 Å [PtO₄ square, angles 84 to 96°]", "O1": "4 Nd at 2.51 Å and 2 Ba at 2.97 Å", "O2": "1 Pt at 2.01 Å, 3 Nd (1 at 2.32 and 2 at 2.59 Å) and 2 Ba at 3.02 Å"}, "shortest_distances_of_other_pairs_Å": {"Nd–Nd": 3.32, "Ba–Pt": 3.39, "Nd–Pt": 3.4, "Ba–Nd": 3.89}, "lowest_mixture_of_other_formulas": [{"formula": "Nd2O3", "space_group": "Ia-3", "share_of_atoms": 0.556, "formation_energy_eV_per_atom": -3.616, "structure_is_from": "the Materials Project"}, {"formula": "Ba4Pt3O9", "space_group": "P1", "share_of_atoms": 0.296, "formation_energy_eV_per_atom": -1.93, "structure_is_from": "the Materials Project"}, {"formula": "Ba2PtO3", "space_group": "Immm", "share_of_atoms": 0.111, "formation_energy_eV_per_atom": -2.184, "structure_is_by_analogy": true}, {"formula": "Pt", "share_of_atoms": 0.037}], "energy_above_that_mixture_meV_per_atom": -43}, "measured": ["Measured at an unlisted temperature, in space group P-4b2: a = 6.757 Å and c = 5.912 Å (Schiffler and Müller-Buschbaum, Zeitschrift für anorganische und allgemeine Chemie, 1985; COD 2002340). The relaxed volume is 1.1% larger. The relaxed crystal is more symmetric than the measured one: its atoms are displaced by up to 0.09 Å.", "Measured on BaNd2PtO5 (P-4b2): volume 15.00 Å³/atom (diffraction)."], "structure": {"cell": {"a": 6.781, "c": 5.937}, "sites": [["Ba", "2a", 0, 0, 0], ["Nd", "4h", 0.1732, 0.6732, 0.5], ["Pt", "2d", 0, 0.5, 0], ["O", "2b", 0, 0, 0.5], ["O", "8k", 0.3603, 0.8603, 0.2525]], "relaxed_in": "r²SCAN", "before_relaxation": {"source": "a measured one from the Crystallography Open Database", "space_group": "P-4b2", "cell": {"a": 6.757, "c": 5.912}, "sites": [["Ba", "2a", 0, 0, 0], ["Nd", "4h", 0.1744, 0.6744, 0.5], ["Pt", "2c", 0, 0.5, 0], ["O", "2b", 0, 0, 0.5], ["O", "8i", 0.132, 0.35, 0.251]]}}, "notes_on_the_results": {"notes": ["The crystal's relaxation began in space group P-4b2 with 18 atoms in the primitive cell, and ended within 0.03 Å of the higher symmetry of space group P4/mbm.", "Through its 10 O, Ba shares faces with 8 Nd, edges with 4 Ba and 4 Pt, and corners with 2 Ba and 8 Nd. Through its 8 O, Nd shares faces with 4 Ba and 5 Nd, edges with 2 Pt, and corners with 4 Ba, 2 Nd and 2 Pt. Through its 4 O, Pt shares edges with 4 Ba and 4 Nd, and corners with 4 Nd.", "The relaxed crystal is itself among the listed phases, one from the Materials Project, and the Materials Project or the COD lists a sample in its space group.", "No moments survive from a start with parallel spins.", "The band gap is indirect, from Z to M. The least direct gap lies at M.", "In VASP's r²SCAN, the gap with spin–orbit coupling is 2.70 eV, against 2.83 eV without it. Its band edges weren't searched for again with spin–orbit coupling, so its gap with that may be too wide."]}, "run_times": {"relaxation_and_ground_state": ["Our DFT code, r²SCAN single point (18 atoms, 36 k-points, spin-polarised): 21 s on 4 vCPUs (AMD EPYC).", "Our DFT code, r²SCAN relaxation (18 atoms, 36 k-points, 6 steps): 25 s on 4 vCPUs (AMD EPYC).", "Our DFT code, r²SCAN relaxation (18 atoms, 128 k-points, 2 steps): 11 s on 16 vCPUs (AMD EPYC).", "Our DFT code, r²SCAN single point with band energies, 3 runs (18 atoms, 36 k-points): from 21 s (bands at 17 k-points) to 38 s (bands at 43 k-points) on 4 vCPUs (AMD EPYC), summing to 82 s."]}}